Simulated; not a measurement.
{"formula": "SrCa2Te3", "space_group": "Immm", "property": "refractive index and optical absorption", "method": {"name": "r²SCAN with spin–orbit coupling, by independent particles, with the shift that would give HSE06's gap without the coupling, and without excitons, local fields or phonons", "program": "dft", "known_error": "In our tests it missed 15 measured gaps of compounds of Tl, Pb or Bi by 0.4 eV on average, mostly too low, and eight refractive indices were 4% too high."}, "notes": ["Each transition is smeared by 0.1 eV, which limits how well an onset is placed.", "The onsets share the error of HSE06's gap. In our tests on 150 semiconductors to which it gave 1 to 4 eV, HSE06 missed the measured gap by 0.3 eV on average, and was up to about 1 eV too narrow in ionic ones.", "The remaining notes are on the crystal's structure and ground state.", "The gap in r²SCAN+rVV10 is typically 20 to 30% too narrow, by our tests.", "With spin–orbit coupling a gap in r²SCAN+rVV10 is usually too narrow, so it needn't be nearer the real one than the gap without."], "caution": "Some of these results are doubtful; see the notes after them.", "values": {"refractive_index_at_long_wavelengths": 2.39, "electronic_permittivity": 5.72, "refractive_index_at_589_nm": 2.57, "birefringence_at_long_wavelengths": 0.002, "birefringence_at_589_nm": 0.003, "abbe_number": null, "onset_of_direct_absorption_at_1_per_μm_eV": 3.07, "onset_above_band_gap_eV": 1.01, "onset_of_direct_absorption_at_10_per_μm_eV": 3.36, "direct_absorption_at_589_nm_per_μm": 0, "efficiency_of_an_ideal_solar_cell_0.5_μm_thick_by_direct_absorption_percent": 2.5}, "structure": {"cell": {"a": 4.561, "b": 6.472, "c": 13.688}, "sites": [["Sr", "2a", 0, 0, 0], ["Ca", "4i", 0, 0, 0.3345], ["Te", "2d", 0.5, 0, 0.5], ["Te", "4j", 0.5, 0, 0.1738]], "relaxed_in": "r²SCAN+rVV10", "starting_structure": "a calculated one from the Alexandria database"}, "ground_state": {"method": "r²SCAN+rVV10", "program": "dft", "energy_above_hull_meV_per_atom": 11, "magnetic_order": "none"}, "notes_on_the_results": {"notes": ["Every transition is moved up by 0.39 eV, which without the coupling would make the least direct gap 3.06 eV, as in HSE06. The coupling narrows r²SCAN's least direct gap by 0.22 eV, to 2.45 eV, which the shift makes 2.84 eV. It narrows r²SCAN's band gap by 0.27 eV, and the same change turns the 2.33 eV in HSE06 into 2.06 eV.", "The polarisations' onsets lie close together: their spread, from where one reaches 1 per μm to where all do, is 0.01 eV.", "Up to 10 eV, the mean ε₂, smoothed, has a peak of 9.1 at 6.0 eV.", "The mean index rises by 0.1652 from 656 to 486 nm, for an Abbe number of 9.5, which doesn't count, since with phonons the crystal would absorb some of that light across its indirect gap.", "Sunlight (AM1.5G) offers 13.4 mA/cm² above the band gap of 2.06 eV, of which a film 500 nm thick on a mirror, with no reflection at its front, absorbs 1.6 by direct transitions. With only the radiative loss of a perfect absorber with that gap, a film's efficiency would be 2.5%. With so indirect a gap a real film also absorbs with a phonon's help, as silicon does, and could be far more efficient.", "Without the coupling, by the same functional and shift, absorption would reach 1 per μm at 3.25 eV, which is 0.92 eV above its band gap of 2.33 eV; the index at 589 nm would be 2.56; a film's efficiency would be 1.8%."]}, "run_times": {"this_property": ["r²SCAN single point, 2 runs (6 atoms): 6 s (48 k-points) and 11 s (192 k-points) on 4 vCPUs (AMD EPYC).", "r²SCAN single point with band energies, 3 runs (6 atoms, 48 k-points): from 11 s (bands at 18 k-points) to 15 s (bands at 38 k-points) on 4 vCPUs (AMD EPYC), summing to 39 s.", "HSE06 single point with band energies (6 atoms, 48 k-points, bands at 2 k-points): 14 s on 16 vCPUs (AMD EPYC).", "r²SCAN+SOC single point with band energies (6 atoms, 48 k-points, with a search for the band edges over many further k-points): 14 s on 16 vCPUs (AMD EPYC).", "r²SCAN+SOC single point with independent-particle optics (6 atoms, 72 k-points, 4,608-point k-mesh for the optics, 102 empty bands): 12 min on 32 vCPUs (AMD EPYC).", "r²SCAN single point with independent-particle optics (6 atoms, 72 k-points, 4,608-point k-mesh for the optics, 51 empty bands): 1.9 min on 16 vCPUs (AMD EPYC).", "r²SCAN single point with independent-particle optics (6 atoms, 72 k-points, 51 empty bands): 80 s on 4 vCPUs (AMD EPYC).", "Together these used 7.2 vCPU-hours."]}}